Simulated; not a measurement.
{"formula": "Cd3BeO4", "space_group": "Pmn2_1", "property": "large polarons", "method": {"name": "r²SCAN, by Fröhlich's model and Feynman's solution of it, from the band masses, the Born charges and the vibrations at Γ", "program": "dft", "known_error": "In our tests on six simple semiconductors and halides, the electrons' coupling lay within 20% of the value that follows from measurements in five (listed by Devreese, arXiv:cond-mat/0004497) and was half of it in CuCl (whose measured phonon we took from memory), and holes, edges of d or f bands and compounds of Pb, Bi or Po weren't tested."}, "notes": ["Masses are in electron masses, at the polar phonons' energy from each band edge, and α is the Fröhlich coupling. The model leaves out short-range forces, which can trap a carrier whatever its α.", "The remaining notes are on the crystal's structure and ground state.", "The gap of an oxide of Zn, Cd, In or tetravalent Sn in r²SCAN is often half the real one."], "caution": "Some of these results are doubtful; see the notes after them.", "values": {"electron_frohlich_coupling": 0.712, "electron_polaron_binding_meV": 44, "electron_polaron_mass_m_e": 0.23, "hole_frohlich_coupling": 1.92, "hole_polaron_binding_meV": 122, "hole_polaron_mass_m_e": 2.5, "mean_longitudinal_polar_phonon_meV": 62}, "structure": {"cell": {"a": 6.666, "b": 5.839, "c": 5.415}, "sites": [["Cd", "2a", 0, 0.1474, 0], ["Cd", "4b", 0.2449, 0.3259, 0.4961], ["Be", "2a", 0, 0.8228, 0.4931], ["O", "2a", 0, 0.0914, 0.5959], ["O", "2a", 0, 0.818, 0.1909], ["O", "4b", 0.2081, 0.6884, 0.5922]], "relaxed_in": "r²SCAN", "starting_structure": "a calculated one from the Alexandria database"}, "ground_state": {"method": "r²SCAN", "program": "dft", "energy_above_hull_meV_per_atom": 107, "magnetic_order": "none"}, "notes_on_the_results": {"notes": ["ε∞ is 4.94 and ε₀ is 10.4, and 1/ε∞ − 1/ε₀, as a mean over directions, is 0.107. The longitudinal polar modes that screen most lie between 45 and 93 meV.", "Electrons, at Γ: the conductivity mass is 0.21, and α uses ⟨√m⟩² = 0.20. Summed over the polar modes, α is 0.71, and with a mean phonon of 62 meV the length √(ħ/2mω) is 17.7 Å. The polaron is bound by 44.4 meV, and its mass is 0.23.", "Holes, at Γ: the conductivity mass is 1.5, and α uses ⟨√m⟩² = 1.4. Summed over the polar modes, α is 1.92, and with a mean phonon of 62 meV the length √(ħ/2mω) is 6.6 Å. The polaron is bound by 122 meV, and its mass is 2.5. With the band's anisotropy, the coupling adds to the polaron's mass, to first order, as α = 2.47 would in a round band. By direction and band, the masses run from about 0.25 to 3.0 or more, so one mass stands for them only roughly. The band is no ellipsoid, and by a rough estimate its warping could change the polaron's mass by a tenth to a fifth.", "Each band within 0.12 eV of an edge is calculated out to 0.4 Å⁻¹ from it, and interpolated smoothly between the calculated directions. The conductivity mass is from the carriers' mean squared speed in those bands, by Boltzmann's weights. Their kT is set to two fifths of the phonons' energy, so that a parabolic band's current would be carried at that energy.", "For the coupling and the range of masses, a band is taken as a parabola in each direction, which understates α and the polaron's mass where it flattens further out. Where it doesn't reach the phonons' energy, the parabola is fitted where it comes nearest to that, and is rough. In the coupling, a split-off band counts by its Boltzmann factor at 300 K, or is left out if it's over 0.04 eV away and flat in some direction. A polaron's mass is the conductivity mass times the factor that Feynman's whole solution gives for the ellipsoid that best fits its band.", "With so narrow a calculated gap, ε∞ and a light band's mass can be far off, and the polarons' values with them."]}, "run_times": {"this_property": ["r²SCAN DFPT Γ-point phonons, permittivity and Born charges with their ground state (16 atoms, 120 k-points, 448-point k-mesh for the density and further k-points of its own for the field's response): 3.1 min on 16 vCPUs (AMD EPYC).", "r²SCAN single point with band energies (16 atoms, 120 k-points, bands at 56 k-points): 14 s on 16 vCPUs (AMD EPYC).", "r²SCAN single point with band energies (16 atoms, 120 k-points, bands at 4 k-points): 24 s on 4 vCPUs (AMD EPYC).", "Together these used 55 vCPU-minutes."]}}